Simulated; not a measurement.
{"material": "Au₇In₃ with Pb on 2 of 18 In sites", "family": "alloyed compounds of solder joints and wire bonds", "design": {"compound": "Au7In3", "pad_additive": "none", "pad_percent": 50, "solder_additive": "Pb", "solder_percent": 10}, "formula": "Au21In8Pb", "started_from": "a measured structure of the plain compound (Journal of the Less Common Metals, 1975; Crystallography Open Database 1510587)", "space_group_of_that_start": "P-3", "method": "r²SCAN, at 0 K, with the cell and atoms relaxed and without spin–orbit coupling", "check_against_measurements": {"summary": "For plain compounds the change of volume passed its check against diffraction, where differences between two missed by 1.6 percentage points (root mean square, 106 crystals), or 2.1 for those of Fe and Co (19). So did an additive's effect on it in alloys without Fe or Co, missing by 0.8 in 10 series. The heat was compared with calorimetry on 52 crystals, and on 11 additions, whose effects it missed by 3.7 kJ for each mole of atoms, against a bar of 2.5, and the energy above rivals is unchecked.", "properties": {"change of volume": {"bar": "missed, with an error in an additive's effect of 1.01 percentage points in alloys with Fe or Co, the only ones that missed, against a bar of 1 and 1.7 for predicting no change", "least_change_taken_as_resolved": "2.2 percentage points"}, "heat of reaction": {"bar": "missed, with an error in a change of 11 kJ for each mole of atoms, against a bar of 8 and 27 for predicting no change", "least_change_taken_as_resolved": "11.1 kJ/mol of atoms"}}}, "warnings": "The compound is in the lowest of the ordered structures that were tried, which isn't always the one that is known, and it may form only when hot or under pressure. Most measured compounds of Cu, Ni, Fe and Co give out more heat than is calculated, so a positive heat needn't mean that one doesn't form. The rivals are the elements and a list of binary compounds, calculated in the same way, with no solid solutions or ternary compounds. Phonons aren't tested.", "volume_change_on_forming_from_the_solid_elements_percent": -4.03, "heat_of_formation_kJ_per_mole_of_atoms": -14.42, "energy_above_its_rivals_kJ_per_mole_of_atoms": 0.74, "rivals_lowest_mixture_by_shares_of_the_atoms": {"Au10In3": 0.048, "Au2Pb": 0.1, "Au7In3": 0.852}, "largest_move_of_an_atom_on_relaxing_angstrom": 0.71, "largest_strain_of_the_cells_shape_percent": 1.1, "passes_the_test_of_stability": false, "test_of_stability": "On relaxing, no atom moves by over 0.6 Å and the cell's shape strains by at most 12%. The crystal also lies at most 5 kJ for each mole of atoms above its rivals, or, if the compound without additives already lies above its own rivals, at most 5 kJ more than that.", "volume_cubic_angstrom_per_atom": 19.502, "density_g_per_cm3": 14.935, "structure_before_relaxing": {"cell_angstrom": [[8.7192, 0.0, 0.0], [0.0, 12.5168, 0.0], [0.0, -6.2584, 10.8398]], "symbols": ["Au", "Au", "Au", "Au", "Au", "Au", "Au", "Au", "Au", "Au", "Au", "Au", "Au", "Au", "Au", "Au", "Au", "Au", "Au", "Au", "Au", "Au", "Au", "Au", "Au", "Au", "Au", "Au", "Au", "Au", "Au", "Au", "Au", "Au", "Au", "Au", "Au", "Au", "Au", "Au", "Au", "Au", "In", "In", "In", "In", "In", "In", "In", "In", "In", "Pb", "In", "Pb", "In", "In", "In", "In", "In", "In"], "fractional_positions": [[0.0, 0.0, 0.0], [0.5, 0.0, 0.0], [0.175, 0.33333, 0.66667], [0.825, 0.66667, 0.33333], [0.688, 0.33333, 0.66667], [0.312, 0.66667, 0.33333], [0.425, 0.013, 0.233], [0.575, 0.987, 0.767], [0.425, 0.767, 0.78], [0.575, 0.233, 0.22], [0.425, 0.22, 0.987], [0.575, 0.78, 0.013], [0.083, 0.037, 0.244], [0.917, 0.963, 0.756], [0.083, 0.756, 0.793], [0.917, 0.244, 0.207], [0.083, 0.207, 0.963], [0.917, 0.793, 0.037], [0.629, 0.087, 0.445], [0.371, 0.913, 0.555], [0.629, 0.555, 0.642], [0.371, 0.445, 0.358], [0.629, 0.358, 0.913], [0.371, 0.642, 0.087], [0.294, 0.108, 0.471], [0.706, 0.892, 0.529], [0.294, 0.529, 0.637], [0.706, 0.471, 0.363], [0.294, 0.363, 0.892], [0.706, 0.637, 0.108], [0.126, 0.108, 0.686], [0.874, 0.892, 0.314], [0.126, 0.314, 0.422], [0.874, 0.686, 0.578], [0.126, 0.578, 0.892], [0.874, 0.422, 0.108], [0.794, 0.139, 0.704], [0.206, 0.861, 0.296], [0.794, 0.296, 0.435], [0.206, 0.704, 0.565], [0.794, 0.565, 0.861], [0.206, 0.435, 0.139], [0.754, 0.022, 0.186], [0.246, 0.978, 0.814], [0.754, 0.814, 0.836], [0.246, 0.186, 0.164], [0.754, 0.164, 0.978], [0.246, 0.836, 0.022], [0.956, 0.14, 0.498], [0.044, 0.86, 0.502], [0.956, 0.502, 0.642], [0.044, 0.498, 0.358], [0.956, 0.358, 0.86], [0.044, 0.642, 0.14], [0.457, 0.167, 0.694], [0.543, 0.833, 0.306], [0.457, 0.306, 0.473], [0.543, 0.694, 0.527], [0.457, 0.527, 0.833], [0.543, 0.473, 0.167]]}, "structure_after_relaxing": {"cell_angstrom": [[8.6126, -0.0484, -0.0039], [-0.0704, 12.5166, 0.0425], [0.0298, -6.2213, 10.8336]], "symbols": ["Au", "Au", "Au", "Au", "Au", "Au", "Au", "Au", "Au", "Au", "Au", "Au", "Au", "Au", "Au", "Au", "Au", "Au", "Au", "Au", "Au", "Au", "Au", "Au", "Au", "Au", "Au", "Au", "Au", "Au", "Au", "Au", "Au", "Au", "Au", "Au", "Au", "Au", "Au", "Au", "Au", "Au", "In", "In", "In", "In", "In", "In", "In", "In", "In", "Pb", "In", "Pb", "In", "In", "In", "In", "In", "In"], "fractional_positions": [[0.02156, -0.00443, -0.00445], [0.43501, 0.00621, -0.00119], [0.18592, 0.33367, 0.67187], [0.75699, 0.66727, 0.32999], [0.66204, 0.33957, 0.66597], [0.3193, 0.65839, 0.32761], [0.42769, 0.00279, 0.23529], [0.56217, 1.00182, 0.782], [0.43823, 0.76271, 0.76892], [0.56949, 0.20127, 0.21771], [0.43275, 0.22376, 0.98035], [0.56237, 0.80114, -0.00146], [0.08902, 0.0403, 0.24787], [0.90475, 0.9976, 0.77463], [0.10329, 0.74618, 0.79632], [0.90627, 0.21211, 0.21186], [0.10296, 0.19251, 0.94712], [0.90369, 0.77724, -0.00603], [0.64378, 0.09809, 0.43957], [0.36683, 0.92455, 0.56337], [0.65981, 0.56573, 0.65282], [0.36807, 0.43853, 0.35711], [0.66232, 0.33982, 0.90593], [0.37086, 0.66163, 0.09353], [0.30323, 0.10938, 0.47512], [0.70294, 0.88038, 0.55402], [0.30663, 0.52311, 0.62665], [0.68722, 0.43466, 0.29998], [0.32222, 0.39154, 0.90647], [0.70131, 0.69826, 0.12447], [0.11543, 0.10024, 0.66919], [0.8712, 0.90249, 0.33569], [0.12972, 0.3134, 0.42791], [0.88824, 0.70312, 0.59579], [0.13259, 0.57354, 0.8944], [0.88842, 0.38695, 0.09724], [0.77879, 0.13486, 0.67319], [0.2003, 0.86186, 0.30577], [0.79244, 0.33806, 0.45405], [0.22793, 0.71485, 0.56974], [0.79656, 0.53448, 0.87604], [0.22575, 0.41771, 0.1389], [0.75815, -0.007, 0.18202], [0.23676, 0.96023, 0.79413], [0.75171, 0.83026, 0.8272], [0.24052, 0.20022, 0.17018], [0.74248, 0.15846, 0.99581], [0.23192, 0.83505, 0.03812], [0.9638, 0.15359, 0.49315], [0.03365, 0.84919, 0.49924], [0.9725, 0.50724, 0.66015], [0.02423, 0.5027, 0.36459], [0.98256, 0.33718, 0.85328], [0.02561, 0.6293, 0.14523], [0.45055, 0.17738, 0.70562], [0.53046, 0.85145, 0.34041], [0.46434, 0.30384, 0.46833], [0.54878, 0.6584, 0.50547], [0.47102, 0.54965, 0.83759], [0.54486, 0.4956, 0.1382]]}, "additives_sites": "One ordered arrangement, the lowest that the learned potential PET-MAD found on relaxing candidates. It also gave the starting volume.", "unused_percentage": "Where the design's additive is \"none\", nothing is added, and the percentage beside it has no effect.", "run_times": ["search of arrangements with the learned potential PET-MAD (60 atoms): 112 s on 16 vCPUs (AMD EPYC).", "r²SCAN relaxation of the cell (60 atoms): 4,931 s on 16 vCPUs (Intel Xeon).", "r²SCAN relaxation of the cell, 3 runs (60 atoms): 4,999 to 5,352 s each on 60 vCPUs (AMD EPYC, Intel Xeon).", "r²SCAN bands in the DFT code (60 atoms): 652 s on 60 vCPUs (Intel Xeon)."]}